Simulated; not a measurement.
{"formula": "Zn2SnO4", "space_group": "P4_122", "property": "a dopant's or impurity's charge states, levels and formation energy", "of": {"defect": "Ga on Sn's site"}, "series": ["Guests on Sn's site in Zn2SnO4 (P4_122)", "Ga on Sn's site in different crystals"], "results": {"r²SCAN": {"method": {"name": "r²SCAN supercell at one k-point, searched from several starting structures in PBEsol, corrected for its size, and set against HSE06's band edges, with the energies of the states that are stable or nearly so from a larger supercell of 280 atoms", "program": "VASP 6.6.1 for the supercells and the alignment of the band edges, and our DFT code for the host's permittivities, gap in HSE06 and competing phases, with our own scripts for the search, the relaxations and the size correction", "known_error": "As it's run here, 23 levels of single acceptors were 0.20 eV from measured ones on average, or 48% of their mean depth, and mostly too deep. It gave no value for 1 more, which may be the harder ones. The tests of the method as it's run here weren't blind: the calculation, and our rules for which values count, were refined after results on those cases had been seen, though nothing was fitted to them. With earlier builds and no larger supercell, a blind test missed our pass mark on 15 acceptors, whose depths were 0.20 eV from measured ones on average (75% of the mean depth), and mostly too large. Formation energies were checked only for 8 interstitial 3d metals in Si, and were 0.43 eV (16%) from measured ones on average, and mostly too low.", "formation_energies": "They are VASP's, all raised by 0.07 eV, which is our DFT code's difference from it on single points at a charge of −1, each with its own elements. That is because VASP's PAW files here are lighter."}, "values": {"host_band_gap_in_HSE06_eV": 3.27, "stable_charges": [1, 0, -1], "further_charges_may_be_stable": true, "transition_levels": [{"charges": "+1/0", "above_valence_band_eV": null, "below_conduction_band_eV": null}, {"charges": "0/-1", "above_valence_band_eV": 1.2, "below_conduction_band_eV": 2.07}], "formation_energy_with_fermi_level_at_valence_band_top_eV": {"+1": 1.29, "0": 1.66, "-1": 2.86}, "formation_energy_with_fermi_level_in_mid_gap_eV": 1.22, "growth_for_these_energies": {"favours_the_defect": "most", "chemical_potentials_from_elements_at_0_K_eV": {"Ga": -3.76, "Sn": -3.41}, "in_equilibrium_with": ["the phases into which the crystal would decompose, in its place", "O₂ gas at 1000 K and 1 bar", "solid ZnO from the Materials Project", "solid SnO₂ from the Materials Project", "solid ZnGa₂O₄ from the Materials Project"]}, "unpaired_electrons": {"+1": 0, "0": 1, "-1": 0}}, "bader_charges": {"method": "Bader's partition of r²SCAN's density in our DFT code, on VASP's structures and spins, in units of e. They are usually much smaller than formal charges.", "by_the_cell's_charge": {"+1": {"guest": 1.99, "atom_that_it_replaces": 2.53, "nearest_neighbours": [{"element": "O", "count": 6, "mean_charge": -1.11, "in_the_perfect_crystal": -1.31}]}, "0": {"guest": 1.99, "atom_that_it_replaces": 2.53, "nearest_neighbours": [{"element": "O", "count": 6, "mean_charge": -1.27, "in_the_perfect_crystal": -1.31}]}, "−1": {"guest": 1.98, "atom_that_it_replaces": 2.53, "nearest_neighbours": [{"element": "O", "count": 6, "mean_charge": -1.31, "in_the_perfect_crystal": -1.31}]}}}, "second_code": {"method": "Our DFT code repeated the stable states in r²SCAN as single points on VASP's structures and spins, with its own PAW files and its own energies of the elements. It then searched each for a lower electronic state, with the spin free and the atoms held. The structures, the band edges, any change in a larger supercell and any hydrogen-like estimate are taken from the first calculation, so those aren't checked.", "levels_above_valence_band": {"(0/−1)": {"VASP_eV": 1.2, "dft_eV": 1.2, "difference_as_percent_of_the_gap": 0.0}}, "formation_energy_from_the_elements_in_mid_gap": {"VASP_eV": 0.8, "dft_eV": 0.87, "difference_as_percent": 9.4}, "search_by_charge": {"+1": "It found no state more than 0.05 eV lower.", "0": "It found no state more than 0.05 eV lower.", "−1": "It found no state more than 0.05 eV lower."}}}, "HSE06": {"method": {"name": "HSE06 supercell at one k-point, with the atoms relaxed from where r²SCAN left them after a search in PBEsol, and also from where the other hybrid did, and corrected for its size, with r²SCAN's changes of energy in a larger supercell of 280 atoms", "program": "Our DFT code, after the semilocal runs in VASP 6.6.1, with our own scripts for the search, the relaxations and the size correction", "known_error": "As it's run here, 22 levels of single acceptors were 0.12 eV from measured ones on average, or 29% of their mean depth. It gave no value for 2 more, which may be the harder ones. The tests of the method as it's run here weren't blind: the calculation, and our rules for which values count, were refined after results on those cases had been seen, though nothing was fitted to them."}, "values": {"host_band_gap_eV": 3.31, "stable_charges": [1, -1], "transition_levels": [{"charges": "+1/-1", "above_valence_band_eV": 0.91, "below_conduction_band_eV": 2.4}], "further_charges_may_be_stable": true}}, "DD-RSH-CAM": {"method": {"name": "DD-RSH-CAM supercell at one k-point, with the atoms relaxed from where r²SCAN left them after a search in PBEsol, and corrected for its size, with r²SCAN's changes of energy in a larger supercell of 280 atoms", "program": "Our DFT code, after the semilocal runs in VASP 6.6.1, with our own scripts for the search, the relaxations and the size correction", "known_error": "As it's run here, 20 levels of single acceptors were 0.53 eV from measured ones on average, or 122% of their mean depth, and mostly too deep. We count that as a miss. It gave no value for 4 more, which may be the harder ones. The tests of the method as it's run here weren't blind: the calculation, and our rules for which values count, were refined after results on those cases had been seen, though nothing was fitted to them."}, "values": {"host_band_gap_eV": 4.78, "stable_charges": [1, -1], "further_charges_may_be_stable": true, "transition_levels": [{"charges": "+1/-1", "above_valence_band_eV": 2.03, "below_conduction_band_eV": 2.75}]}}}, "formation_energy_from_the_elements_in_mid_gap": {"about": "The guest comes from its element at 0 K, and any atom that it replaces returns to its own, so no compound limits their chemical potentials. The Fermi level is in the middle of HSE06's gap, and each method has its own lowest charge there. The elements have r²SCAN's structures and magnetic orders in each method, but for weak moments and moves worth under 0.05 eV, and any change that r²SCAN found in a larger supercell is added in each. Unless it's noted otherwise, the r²SCAN and rev-vdW-DF2 values are VASP's, shifted by our DFT code's difference from it on single points in r²SCAN. The HSE06 value comes from the same code and supercells as its levels, with no dispersion forces. The rev-vdW-DF2 value comes from single points in VASP on r²SCAN's structures and spins, at each charge within 0.5 eV of the lowest in r²SCAN. HSE06's and rev-vdW-DF2's formation energies haven't been checked against measurements.", "r²SCAN": {"program": "VASP, shifted towards our DFT code", "charge": -1, "energy_eV": 0.87}, "HSE06": {"program": "our DFT code", "charge": -1, "energy_eV": 0.77, "by_charge_with_fermi_level_at_valence_band_top_eV": {"+1": 0.6, "−1": 2.43}}, "rev-vdW-DF2": {"program": "VASP, shifted towards our DFT code", "charge": -1, "energy_eV": 0.77}, "agreement": {"on_the_sign": "they agree", "spread_eV": 0.1, "spread_as_percent_of_the_mean_size": 12}}, "explaining_quantities": {"about": "These are for the first supercell, and the charges that came out stable, except those whose energy is only an estimate. Each functional relaxes from the last one's structure, and stops once it's predicted to gain under 8 meV more (16 in r²SCAN, after its first step), so distances may be a few hundredths of an Å off its own minimum, or still the last one's. One k-point can split bonds that should be equal, by as much as 6% for a soft centre in a narrow gap, and so a splitting of that size doesn't show a real distortion. A guest's move off its site may be false too. Orbitals are Kohn–Sham ones at the supercell's one k-point, which misses the band edges, and count from that functional's own valence-band top with no correction for the cell's charge, so they aren't transition levels. The nearest atoms needn't all be bonded.", "host_band_edges_on_r²SCAN's_structure_with_the_mean_potentials_aligned": {"r²SCAN": {"valence_band_top_eV": 0.0, "conduction_band_bottom_eV": 2.01}, "HSE06": {"valence_band_top_eV": -0.96, "conduction_band_bottom_eV": 2.31}}, "host_static_permittivity_in_r²SCAN_principal_values": [10.9, 10.9, 10.9], "r²SCAN": {"moments_and_shares": "within VASP's atomic spheres", "nearest_atoms_of_the_replaced_atom_Å": {"O": [2.04, 2.04, 2.08, 2.08, 2.11, 2.11]}, "by_charge": {"+1": {"nearest_atoms_Å": {"O": [1.98, 1.98, 2.05, 2.06]}, "guest_off_its_site_Å": 0.31, "largest_move_of_a_host_atom_Å": 0.76, "the_cell's_moment_μB": 0, "highest_filled_orbital": {"eV": -0.05, "percent_on_the_guest": 0}, "lowest_empty_orbital": {"eV": 2.67, "percent_on_the_guest": 1}}, "0": {"nearest_atoms_Å": {"O": [1.97, 1.98, 2.01, 2.01, 2.05, 2.05]}, "guest_off_its_site_Å": 0.03, "largest_move_of_a_host_atom_Å": 0.08, "the_cell's_moment_μB": 1, "moment_on_the_guest_μB": -0.01, "highest_filled_orbital": {"eV": 0.03, "percent_on_the_guest": 0}, "lowest_empty_orbital": {"eV": 0.06, "percent_on_the_guest": 0}}, "-1": {"nearest_atoms_Å": {"O": [1.96, 1.96, 2.02, 2.02, 2.07, 2.07]}, "guest_off_its_site_Å": 0.01, "largest_move_of_a_host_atom_Å": 0.09, "the_cell's_moment_μB": 0, "highest_filled_orbital": {"eV": 0.23, "percent_on_the_guest": 1}, "lowest_empty_orbital": {"eV": 2.8, "percent_on_the_guest": 1}}}}, "HSE06": {"moments_and_shares": "Hirshfeld's and Voronoi's, in our DFT code", "nearest_atoms_of_the_replaced_atom_Å": {"O": [2.03, 2.03, 2.07, 2.07, 2.1, 2.1]}, "by_charge": {"+1": {"nearest_atoms_Å": {"O": [1.98, 1.98, 2.06, 2.06]}, "guest_off_its_site_Å": 0.3, "largest_move_of_a_host_atom_Å": 0.78, "the_cell's_moment_μB": 0, "highest_filled_orbital": {"eV": -0.03, "percent_on_the_guest": 0}, "lowest_empty_orbital": {"eV": 3.98, "percent_on_the_guest": 1}}, "-1": {"nearest_atoms_Å": {"O": [1.95, 1.95, 2.02, 2.02, 2.08, 2.08]}, "guest_off_its_site_Å": 0.01, "largest_move_of_a_host_atom_Å": 0.09, "the_cell's_moment_μB": 0, "highest_filled_orbital": {"eV": 0.25, "percent_on_the_guest": 1}, "lowest_empty_orbital": {"eV": 4.1, "percent_on_the_guest": 0}}}}, "DD-RSH-CAM": {"moments_and_shares": "Hirshfeld's and Voronoi's, in our DFT code", "nearest_atoms_of_the_replaced_atom_Å": {"O": [2.01, 2.02, 2.06, 2.06, 2.09, 2.09]}, "by_charge": {"+1": {"nearest_atoms_Å": {"O": [1.9, 1.9, 1.98, 1.98, 2.04, 2.03]}, "guest_off_its_site_Å": 0.28, "largest_move_of_a_host_atom_Å": 0.79, "the_cell's_moment_μB": 0, "highest_filled_orbital": {"eV": 0.0, "percent_on_the_guest": 0}, "lowest_empty_orbital": {"eV": 5.47, "percent_on_the_guest": 1}}, "-1": {"nearest_atoms_Å": {"O": [1.95, 1.95, 2.02, 2.02, 2.08, 2.08]}, "guest_off_its_site_Å": 0.02, "largest_move_of_a_host_atom_Å": 0.09, "the_cell's_moment_μB": 0, "highest_filled_orbital": {"eV": 0.28, "percent_on_the_guest": 1}, "lowest_empty_orbital": {"eV": 5.59, "percent_on_the_guest": 0}}}}}, "structure": {"host": {"relaxed_in": "r²SCAN", "relaxed_by": "our DFT code", "cell": {"a": 6.133, "c": 8.615}, "sites": [["Zn", "4a", 0, 0.225, 0], ["Zn", "4c", 0.2538, 0.2538, 0.375], ["Sn", "4b", 0.5, 0.2339, 0], ["O", "8d", 0.0103, 0.2554, 0.7561], ["O", "8d", 0.2574, 0.4776, 0.9901]], "starting_structure": "a calculated one from the Alexandria database"}, "defect_in_r²SCAN": {"supercell_vectors_Å": [[6.133, 6.133, -8.615], [6.133, -6.133, -8.615], [-6.133, 6.133, -8.615]], "the_16_nearest_atoms_from_the_guest_by_charge_Å": {"+1": [["O", -1.51, 1.18, -0.08], ["O", 1.51, 1.18, 0.08], ["O", 0.12, -0.13, 1.97], ["O", -0.12, -0.13, -1.97], ["O", -0.77, -1.9, 0.0], ["O", 0.78, -1.9, 0.01], ["Sn", -1.6, 1.33, -2.17], ["Sn", 1.61, 1.33, 2.17], ["Zn", -3.12, -0.17, -0.04], ["Zn", 3.12, -0.17, 0.04], ["Zn", -1.53, -1.71, -2.15], ["Zn", 1.53, -1.71, 2.15], ["Zn", 1.52, 2.84, -1.09], ["Zn", -1.51, 2.84, 1.09], ["Zn", -1.48, -0.18, 3.2], ["Zn", 1.49, -0.18, -3.2]], "0": [["O", 1.44, -1.35, 0.03], ["O", -1.44, -1.35, -0.03], ["O", 0.13, 0.1, 2.01], ["O", -0.13, 0.09, -2.01], ["O", -1.47, 1.43, -0.06], ["O", 1.46, 1.43, 0.06], ["Zn", 3.01, -0.06, -0.02], ["Zn", -3.01, -0.06, 0.02], ["Zn", 1.62, -1.44, 2.11], ["Zn", -1.62, -1.45, -2.11], ["Sn", 1.59, 1.58, 2.12], ["Sn", -1.6, 1.58, -2.12], ["Zn", 1.5, -2.99, -1.06], ["Zn", -1.5, -2.99, 1.06], ["Zn", -1.48, 0.1, 3.19], ["Zn", 1.48, 0.1, -3.19]], "-1": [["O", -1.44, -1.32, -0.04], ["O", 1.44, -1.32, 0.04], ["O", -0.12, 0.14, -2.01], ["O", 0.13, 0.14, 2.01], ["O", 1.46, 1.47, 0.06], ["O", -1.46, 1.47, -0.06], ["Zn", -2.99, -0.05, 0.03], ["Zn", 2.99, -0.05, -0.03], ["Zn", -1.63, -1.41, -2.09], ["Zn", 1.63, -1.41, 2.1], ["Sn", -1.59, 1.62, -2.11], ["Sn", 1.59, 1.62, 2.11], ["Zn", 1.49, -2.93, -1.05], ["Zn", -1.49, -2.93, 1.05], ["Zn", 1.47, 0.14, -3.18], ["Zn", -1.47, 0.14, 3.19]]}}}, "notes": {"on all the methods": ["Charges from +1 to −1 were calculated, in a supercell of 112 atoms whose images lie 12.2 Å apart. There, at one mean-value k-point, away from Γ, VASP relaxed 38 defect structures with PBEsol, and then, with r²SCAN, the best at each charge that the defect held. A relaxation stops, often at its first step in the second functional, once it is predicted to gain under 4 meV more in the first or 8 meV in the second (16 after its first step), and that gain is counted. One that runs out of steps may have up to 50 meV left. The size correction (after Kumagai and Oba) uses a static permittivity of 10.9. Of the structures in PBEsol, 20 began from random distortions, at charges of +1, 0 and −1, and twelve of these came to no usable end. Where PBEsol left other forms near the best there, the lowest few were relaxed in r²SCAN too. That stage found no clearly lower state that is counted.", "This Ga has no valence electron left to give once the defect's charge is −1, so at +1 the further holes are on the host's atoms.", "Only the nearest neighbours are listed, so longer bonds may be left out.", "Every value leaves out spin–orbit coupling, which in r²SCAN hardly changes the host's gap.", "The host was relaxed with its symmetry kept. On a coarser k-mesh that both codes took, VASP's gap with the supercell's PAW files differs from our DFT code's in HSE06 by −0.052 eV (−1.6%), and in DD-RSH-CAM by −0.070 eV (−1.5%). The conduction-band bottom is set by our DFT code's gap, so depths below it from VASP's cells would change by as much against VASP's own.", "DD-RSH-CAM's share of exact exchange comes from the electronic permittivity in r²SCAN, and wasn't made self-consistent. Fitted to the screening in the random-phase approximation on r²SCAN's bands, its inverse range is 1.46 Å⁻¹.", "The search can still miss a lower structure. In 91 settled defects of a random sample, twelve further random starting structures at each charge that they held lowered the least energy at some Fermi level by over 0.1 eV in 11, in r²SCAN's first supercell. The median of those falls was 0.4 eV (17% of the gap), and the largest 1.9 eV. Counting unstable charges too, 27 of 424 states fell by over 0.1 eV. This record's values include no such further random structures.", "To scale any error here, 0.1 eV is 3.1% of this crystal's gap in HSE06. The tests and other runs of ours that the methods' notes cite mostly used earlier builds of the programs."], "on r²SCAN": ["Aligned by the mean electrostatic potential, HSE06's valence-band top lies 0.96 eV below r²SCAN's, and its conduction-band bottom 0.30 eV above r²SCAN's, whose gap is 2.01 eV with the supercell's settings. Unless it is said below, a deep level stays put while those edges move, so its depth changes by that edge's shift.", "With r²SCAN, VASP also relaxed the states that are stable or nearly so in a larger supercell, of 280 atoms whose images lie 16.2 Å apart, and corrected them likewise. That changed their energies by 0.00 eV at +1, 0.00 eV at 0, +0.03 eV at 0 with the hole trapped and −0.03 eV at −1. The results include those changes, while the structures and the relaxation that follows a capture are the first cell's. Any other charge takes the change of the nearest one that was repeated without a trapped carrier. Counting from the valence-band top, the first cell alone gave (+1/0) at 0.36 eV; (0/−1) at 1.23 eV. Not all of that is settled.", "It isn't clear whether one of its orbitals shifts with a band edge from r²SCAN to HSE06, which leaves its donor level unsettled.", "At a charge of −1, it has 6 O at 1.96 to 2.07 Å, where Sn had 6 O at 2.03 to 2.11 Å. At a charge of 0, with one unpaired electron and 32% of the atoms' spin on two O, it has 6 O at 1.97 to 2.05 Å, where Sn had 6 O at 2.03 to 2.11 Å.", "These energies put the crystal 7 meV per atom above its competing phases of other formulas, which is within the functional's error, so it is taken as level with them, which narrows the chemical potentials' range or fixes them.", "The following capture's numbers are only for information, and aren't settled, since its level may in truth be shallow. At a charge of 0 the defect can capture an electron from the conduction-band bottom, which frees 2.07 eV. The atoms then move, by 0.8 amu^½ Å in mass-weighted distance, and give 0.34 eV to phonons, so the emission peaks at 1.73 eV. Of that relaxation, 0.24 eV is the correction for the cell's size, mostly for the ions' polarisation beyond it. The motion and its forces are only those within the cell. By the forces that set off that motion, the phonons' mean energy is 58 meV, and so the Huang–Rhys factor is 5.9. That makes the band 0.33 eV wide at half its height in the cold, and 0.37 eV at 300 K. The two states' parabolas cross 2.2 eV up, which is the classical barrier to capture without light. Any error in HSE06's gap passes into these energies.", "These numbers aren't settled, and are only for information. Counted from the valence-band top, the runs put the level (+1/0) at 0.36 eV.", "O₂ is taken as no richer than at 1000 K and 1 bar, and all else is at 0 K. With the Fermi level less than 0.41 eV below the conduction-band bottom its energy is below zero, so it would form until it had pushed the Fermi level back.", "The depth of the level (0/−1) is nearly all the valence-band top's move to HSE06's and the size correction, so it may in truth be shallow. HSE06 often makes so wide a gap too narrow, by a few tenths of an eV or, in the widest, by over 2 eV, so levels may lie further from one edge or both than is given, and one just inside the true gap may be missed. The edges' error also passes into the formation energies of charged states, and of those with a shallow or localised carrier.", "The chemical potentials rest on energies at 0 K in r²SCAN, by our DFT code, of the elements, the host and any competing phases, each relaxed within its symmetry and searched for lower magnetic states in small cells. Those phases were picked from lists of known and predicted crystals by earlier calculations and learned potentials' estimates, so one may have been missed. Unmeasured cells that seem to be only the host with a little of the guest weren't counted.", "Between the charges +1 and 0 this Ga's Bader charge changes by only 0.01 e, so the carriers that make that difference probably lie mostly on the host's atoms.", "Between the charges 0 and −1 this Ga's Bader charge changes by only 0.01 e, so the carriers that make that difference probably lie mostly on the host's atoms."], "on HSE06": ["Our DFT code then relaxed the perfect cell and five of the defect's structures in HSE06, on the same lattice. The perfect cell's atoms moved by up to 0.02 Å, which gained 0.13 eV, and the defect's structures were given the same moves beforehand. The valence-band top and the gap of 3.31 eV are HSE06's by our DFT code for the crystal's own cell, whose atoms were relaxed likewise, but on a k-mesh and with its symmetry kept. That widened the gap by 0.04 eV.", "At each structure's end our DFT code searched for a lower electronic state, with the net spin free. The atoms were held in that search, so it can miss a state that is lower only once they have moved. For the states that count it found none more than 0.03 eV lower.", "At a charge of 0 the defect was also relaxed from the structure and spin that it has in DD-RSH-CAM, which gave no clearly lower state that it holds tightly.", "With r²SCAN, VASP also relaxed the states that are stable or nearly so in a larger supercell, of 280 atoms whose images lie 16.2 Å apart, and corrected them likewise. That changed their energies by 0.00 eV at +1, 0.00 eV at 0 and −0.03 eV at −1. HSE06 wasn't run in that cell, and its energies at those charges are given the same changes. Any other charge takes the change of the nearest one that was repeated without a trapped carrier. Where its own hole is spread and not trapped, that state takes the change of the one without it.", "As the Fermi level rises through the gap, the defect's charge goes from +1 to −1. (+1/−1) lies 0.91 eV above the valence-band top and 2.40 eV below the conduction-band bottom. It takes more than one electron at once (negative U), and there the charge 0 lies 0.19 eV higher.", "Counting from the valence-band top, the study from r²SCAN's energies, in HSE06's gap of 3.27 eV on r²SCAN's structure, has (+1/0) at 0.36 eV; (0/−1) at 1.20 eV. Not all of that study's levels are settled.", "At a charge of −1, it has 6 O at 1.95 to 2.08 Å, where Sn had 6 O at 2.02 to 2.10 Å.", "The defect's own relaxation in HSE06 gained 0.04 eV at +1, 0.09 eV at 0 and 0.02 eV at −1.", "The following capture's numbers are only for information, and aren't settled, since one of its two states isn't counted as stable. At a charge of 0 the defect can capture an electron from the conduction-band bottom, which frees 2.59 eV. The atoms then move, by 2.4 amu^½ Å in mass-weighted distance, and give 1.04 eV to phonons, so the emission peaks at 1.54 eV. Of that relaxation, 0.28 eV is the correction for the cell's size, mostly for the ions' polarisation beyond it. The motion and its forces are only those within the cell. By the forces that set off that motion, the phonons' mean energy is 49 meV, and so the Huang–Rhys factor is 21. That makes the band 0.53 eV wide at half its height in the cold, and 0.62 eV at 300 K. The two states' parabolas cross 0.57 eV up, which is the classical barrier to capture without light. Any error in HSE06's gap passes into these energies. This capture is at the level (0/−1), 0.72 eV above the valence-band top and 2.59 eV below the conduction-band bottom. That isn't among the levels above, since the state at a charge of 0 misses being stable by 0.19 eV where it comes nearest. In that state, with one unpaired electron and 64% of the atoms' spin on one O, it has 6 O at 1.95 to 2.07 Å, where Sn had 6 O at 2.02 to 2.10 Å.", "HSE06 often makes so wide a gap too narrow, by a few tenths of an eV or, in the widest, by over 2 eV, so levels may lie further from one edge or both than is given, and one just inside the true gap may be missed.", "The search didn't go past a charge of +1, at which two O are bonded to each other. Such a state can often take a further hole, so a higher charge may be stable."], "on DD-RSH-CAM": ["Our DFT code then relaxed the perfect cell and four of the defect's structures in DD-RSH-CAM, on the same lattice. The perfect cell's atoms moved by up to 0.04 Å, which gained 0.55 eV, and the defect's structures were given the same moves beforehand. The valence-band top and the gap of 4.78 eV are DD-RSH-CAM's by our DFT code for the crystal's own cell, whose atoms were relaxed likewise, but on a k-mesh and with its symmetry kept. That widened the gap by 0.08 eV. DD-RSH-CAM's share of exact exchange falls from 100% at short range to 24% at long range, which is the inverse of the crystal's electronic permittivity, and is half way between at 0.3 Å.", "At each structure's end our DFT code searched for a lower electronic state, with the net spin free. The atoms were held in that search, so it can miss a state that is lower only once they have moved. For the states that count it found none more than 0.03 eV lower.", "With r²SCAN, VASP also relaxed the states that are stable or nearly so in a larger supercell, of 280 atoms whose images lie 16.2 Å apart, and corrected them likewise. That changed their energies by 0.00 eV at +1, 0.00 eV at 0 and −0.03 eV at −1. DD-RSH-CAM wasn't run in that cell, and its energies at those charges are given the same changes. Any other charge takes the change of the nearest one that was repeated without a trapped carrier. Where its own hole is spread and not trapped, that state takes the change of the one without it.", "As the Fermi level rises through the gap, the defect's charge goes from +1 to −1. (+1/−1) lies 2.03 eV above the valence-band top and 2.75 eV below the conduction-band bottom. It takes more than one electron at once, but there the charge 0 lies 0.05 eV higher, so near that a negative U isn't shown.", "Counting from the valence-band top, the study from r²SCAN's energies, in HSE06's gap of 3.3 eV, has (+1/0) at 0.36 eV; (0/−1) at 1.20 eV. That puts (+1/0) 2.91 eV and (0/−1) 2.07 eV below HSE06's conduction-band bottom. Not all of that study's levels are settled.", "At a charge of −1, it has 6 O at 1.95 to 2.08 Å, where Sn had 6 O at 2.01 to 2.09 Å. At a charge of +1, it has 6 O at 1.90 to 2.04 Å, where Sn had 6 O at 2.01 to 2.09 Å, and lies 0.3 Å off the site, and 2 O atoms have moved 0.8 Å off their sites, and two O have formed a bond of 1.48 Å.", "The defect's own relaxation in DD-RSH-CAM gained 0.07 eV at +1, 0.66 eV at 0 and 0.03 eV at −1.", "The following capture's numbers are only for information, and aren't settled, since one of its two states isn't counted as stable. At a charge of 0 the defect can capture an electron from the conduction-band bottom, which frees 2.80 eV. The atoms then move, by 3.5 amu^½ Å in mass-weighted distance, and give 1.62 eV to phonons, so the emission peaks at 1.19 eV. Of that relaxation, 0.30 eV is the correction for the cell's size, mostly for the ions' polarisation beyond it. The motion and its forces are only those within the cell. By the forces that set off that motion, the phonons' mean energy is 44 meV, and so the Huang–Rhys factor is 37. That makes the band 0.63 eV wide at half its height in the cold, and 0.76 eV at 300 K. The two states' parabolas cross 0.22 eV up, which is the classical barrier to capture without light. Any error in DD-RSH-CAM's gap passes into these energies. This capture is at the level (0/−1), 1.97 eV above the valence-band top and 2.80 eV below the conduction-band bottom. That isn't among the levels above, since the state at a charge of 0 misses being stable by 0.05 eV where it comes nearest. In that state, with one unpaired electron and 85% of the atoms' spin on one O, it has 6 O at 1.93 to 2.11 Å, where Sn had 6 O at 2.01 to 2.09 Å.", "In our tests on oxides of Zn, Cd or main-group metals, DD-RSH-CAM's gap was usually wider than the measured one, in nine of them by 0.7 eV on average. So this gap may be too wide, and levels may lie nearer one edge or both than is given."]}, "run_times": ["HSE06 single point, with a search for lower states, in our DFT code (112 atoms): 18 s on one H100.", "HSE06 relaxation, with a search for lower states, in our DFT code (112 atoms): 21 s on one H200.", "HSE06 band edges of the host in our DFT code (28 atoms): 30 s on 16 vCPUs (AMD EPYC).", "HSE06 relaxation of the host's own cell in our DFT code (28 atoms): 87 s on 8 vCPUs (AMD EPYC).", "HSE06 band edges of the host in our DFT code (28 atoms): 61 s on 8 vCPUs (AMD EPYC).", "HSE06 relaxation, with a search for lower states, in our DFT code, 5 runs (112 atoms): 471 to 4,459 s each on 16 vCPUs (AMD EPYC, Intel Xeon).", "DD-RSH-CAM single point, with a search for lower states, in our DFT code, 2 runs (112 atoms): 401 to 419 s each on 16 vCPUs (AMD EPYC, Intel Xeon).", "DD-RSH-CAM relaxation, with a search for lower states, in our DFT code, 5 runs (112 atoms): 544 to 17,802 s each on 16 vCPUs (AMD EPYC, Intel Xeon).", "DD-RSH-CAM band edges of the host in our DFT code (28 atoms): 41 s on 16 vCPUs (AMD EPYC).", "DD-RSH-CAM relaxation of the host's own cell in our DFT code (28 atoms): 169 s on 8 vCPUs (Intel Xeon).", "DD-RSH-CAM band edges of the host in our DFT code (28 atoms): 123 s on 8 vCPUs (AMD EPYC).", "HSE06 single point, with a search for lower states, in our DFT code (112 atoms): 134 s on 16 vCPUs (AMD EPYC).", "HSE06 single point of a reference in our DFT code, 2 runs (2 to 4 atoms): 22 to 37 s each on 8 vCPUs (AMD EPYC).", "r²SCAN single point, with a search for lower states, in our DFT code, 4 runs (112 atoms): 63 to 160 s each on 16 vCPUs (Intel Xeon).", "r²SCAN single point of a reference in our DFT code, 2 runs (2 to 4 atoms): 3 to 4 s each on 8 vCPUs (AMD EPYC)."]}